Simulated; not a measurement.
{"material": "amorphous Hf₆₀Zr₄₀ oxide", "nominal_atomic_percent": {"Hf": 20.0, "O": 66.67, "Zr": 13.33}, "how_its_cells_were_made": "The learned potential PET-MAD-S 1.6 cooled 6 melts of about 100 atoms (starting temperature 4000 to 4500 K) at 93 to 280 K/ps, with its pressure corrected to DFT's, to 45% of their starting temperature, and then to 300 K in a few ps. VASP, in r²SCAN+rVV10 without spin, then relaxed each glass's atoms and volume at 0 K. Springs kept the hot anions from pairing. So fast a quench leaves more disorder than a real glass has, and the composition may really crystallise or unmix.", "cell": "Number 3 of 6. One cell's values scatter about the glass's.", "atoms_in_the_cell": {"Hf": 20, "O": 66, "Zr": 13}, "structure": {"method": "A learned potential's quench, last relaxed in r²SCAN+rVV10 by our DFT code.", "cubic_cell_side_angstrom": 10.76, "positions_angstrom": {"Hf": [[6.3, 4.58, 5.33], [1.26, 8.97, 7.22], [4.17, 2.37, 3.36], [6.84, 6.95, 0.77], [4.8, 9.43, 1.93], [6.0, 2.09, 7.46], [2.78, 3.34, 6.17], [6.92, 0.92, 4.42], [9.38, 3.8, 5.53], [6.24, 3.9, 1.44], [7.14, 9.36, 7.05], [4.71, 1.31, 0.14], [4.02, 5.67, 3.24], [2.55, 0.71, 8.85], [9.22, 7.99, 9.2], [9.19, 7.04, 3.71], [8.15, 2.46, 9.84], [8.06, 9.94, 1.17], [9.68, 10.04, 4.52], [1.1, 4.83, 3.67]], "O": [[1.89, 2.33, 7.75], [2.72, 8.32, 5.81], [6.04, 10.58, 0.84], [3.6, 10.22, 10.21], [2.52, 5.07, 2.02], [5.51, 10.1, 3.87], [8.81, 9.71, 8.19], [7.91, 4.91, 6.55], [10.71, 7.73, 7.87], [6.96, 2.64, 5.59], [5.88, 9.55, 8.52], [4.11, 7.84, 3.23], [4.9, 7.95, 0.44], [10.08, 5.47, 4.59], [4.59, 1.52, 8.79], [2.32, 6.28, 4.43], [8.59, 1.06, 0.63], [5.48, 4.06, 3.53], [0.53, 1.59, 1.14], [10.66, 6.86, 10.51], [5.91, 0.31, 6.26], [0.85, 10.4, 8.63], [5.16, 6.55, 8.24], [3.13, 10.38, 7.29], [5.68, 5.91, 2.11], [8.34, 3.62, 1.1], [8.3, 0.26, 3.11], [8.26, 6.28, 9.98], [10.24, 1.77, 9.35], [0.45, 6.8, 2.68], [6.22, 5.18, 10.6], [0.03, 3.99, 2.05], [9.47, 8.87, 2.55], [7.52, 8.57, 10.56], [8.43, 0.19, 5.85], [2.49, 5.08, 7.11], [6.34, 2.4, 0.03], [0.04, 8.31, 4.73], [3.19, 4.03, 4.3], [4.86, 3.77, 6.62], [3.82, 1.6, 5.21], [5.41, 8.54, 6.02], [6.11, 1.88, 2.88], [0.0, 0.62, 3.45], [6.71, 8.47, 2.31], [2.52, 10.16, 4.09], [8.05, 8.57, 4.85], [4.28, 3.13, 1.32], [1.8, 9.13, 1.85], [6.83, 3.56, 8.55], [9.87, 2.64, 7.04], [8.91, 2.82, 3.93], [4.94, 6.16, 5.16], [3.81, 0.55, 2.0], [2.69, 1.93, 10.49], [7.71, 1.24, 8.3], [0.16, 10.43, 6.18], [2.18, 2.38, 2.85], [2.83, 7.88, 8.3], [7.39, 6.14, 4.25], [0.9, 4.3, 10.32], [9.81, 9.4, 0.02], [8.67, 6.39, 1.79], [0.83, 3.61, 5.32], [7.71, 7.48, 7.78], [9.28, 4.16, 9.39]], "Zr": [[1.69, 0.44, 2.37], [9.79, 5.12, 0.43], [6.98, 5.59, 8.54], [1.97, 3.33, 1.0], [9.57, 2.01, 2.19], [4.04, 10.18, 5.53], [6.15, 7.81, 4.28], [0.13, 8.2, 1.17], [9.78, 0.59, 7.64], [3.65, 6.63, 6.84], [0.29, 3.38, 8.62], [4.46, 8.57, 9.34], [1.89, 8.15, 3.86]]}}, "density": {"method": "The volume that VASP's r²SCAN+rVV10 gave after the learned potential's quench.", "known_error": "It was 4% from the measured density (root mean square) in 45 oxide glasses and dense films.", "g_per_cm3": 7.75}, "thermal_conductivity": {"method": "Calculated by the harmonic theory of Allen and Feldman, in r²SCAN+rVV10 without spin, by our plane-wave PAW DFT code. That relaxed the cell's atoms again at its volume, to 0.003 eV/Å, and found its force constants by perturbation theory, at 500 eV and Γ. They were interpolated to 4×4×4 wavevectors, with the long-ranged forces of the Born charges. A mode's diffusivity sums its couplings to the others by the heat flux, and we gave that sum's delta function a Gaussian's standard deviation of 1.2 meV, which is four spacings of the lower half of the modes. The modes have Bose–Einstein statistics, and the structure is frozen at every temperature. Anharmonicity, the long free paths of sound waves, any electrons' heat and a film's interfaces are left out.", "known_error": "It usually reads low, and it failed its check on films. For about 55 bulk oxide glasses at room temperature, it gave a median 0.8 of the measured value, and 0.65 to 1.1 for eight in ten. About a quarter of those were measured as diffusivities, which we multiplied by our own heat capacities. For 19 oxide and nitride films the median was 0.8 too, but that range was 0.5 to 1.6, and it predicted the changes between one laboratory's films no better than assuming none. In–Zn and In–Ga–Zn oxides read 0.45 to 0.75, and no oxide of Hf or Zr could be checked. Other temperatures are nearly unchecked, and the cold values can be much lower still, as Si₃N₄'s was at 100 K.", "cautions": ["Some of these results are doubtful; see the notes after them."], "at_300_k_w_per_m_k": 0.868, "along_x_y_and_z_at_300_k_w_per_m_k": [0.87, 0.93, 0.805], "by_temperature_w_per_m_k": {"100 K": 0.403, "150 K": 0.576, "200 K": 0.707, "250 K": 0.801, "300 K": 0.868, "400 K": 0.951, "500 K": 0.997, "600 K": 1.02}, "notes_on_the_results": {"cautions": ["In this cell, the Bragg reflections are near or over our limit for a glass, so there may be some crystalline order."]}}, "dielectric_response": {"method": "Perturbation theory in r²SCAN+rVV10 by our DFT code, on a shifted 2×2×2 mesh, with the ions' part from the harmonic modes at Γ. One soft mode can dominate that part in a cell.", "known_error": "These weren't themselves checked against measurements. In 356 oxide cells both constants were a median 2% above those of a method in VASP, whose static constant erred by about 25% against measured oxides. That one was 1.6 to 1.8 times too high for five of nine films with much La or Zr, and only 0.4 to 0.6 of the four highest measured constants, those of Nb₂O₅, SrTa₂O₆, LaLuO₃ and a bismuth borate.", "electronic_dielectric_constant": 4.44, "static_dielectric_constant": 20.7, "mean_born_charges_e": {"Hf": 5.01, "O": -2.52, "Zr": 5.08}}, "notes_on_the_results": {"remarks": ["2 of the 6 melts showed Bragg peaks at first, and ended amorphous only when cooled again, faster."]}, "run_times": ["r²SCAN+rVV10 relaxation, perturbation theory with a field and Allen–Feldman sums in our DFT code (99 atoms): 688 s on 16 vCPUs (AMD EPYC)."]}